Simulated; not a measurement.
{"formula": "EuO", "space_group": "Fm-3m", "property": "sound speeds, the Debye temperature, and rough estimates of the thermal conductivity", "method": {"name": "Christoffel's equation for sound, starting from the crystal as relaxed in r²SCAN", "program": "VASP 6.6.1", "run_in": "r²SCAN", "by_quantity": ["Debye temperature, longitudinal speed of sound, transverse speed of sound: r²SCAN, from the elastic constants"], "in_general": "The elastic constants, from strained cells in the ground state's own method, give the speeds and the Debye temperature. Cahill's model gives the conductivity of a glass, and Slack's formula a rough one for the crystal, with no scattering calculated and the anharmonicity guessed from Poisson's ratio. In our test on 51 measured crystals, with r²SCAN's elastic constants, Slack's was typically off by a factor of 2.6, either way. The ground state's own program gives the stresses. Our own scripts fit the elastic constants to them, and apply the published formulas.", "caveats": ["The ground state's runs didn't search the filling of the open d or f shell, so a state of lower energy, perhaps with a gap, may have been missed."]}, "values": {"longitudinal_sound_speed_of_a_polycrystal_in_km/s": 4.72, "shear_sound_speed_of_a_polycrystal_in_km/s": 2.74, "Debye_mean_of_the_sound_speeds_in_km/s": 3.03, "highest_sound_speed_in_any_direction_in_km/s": 5.01, "lowest_sound_speed_in_any_direction_in_km/s": 2.52, "acoustic_impedance_of_a_polycrystal_in_MRayl": 41.2, "Debye_temperature_from_the_elastic_constants_in_K": 358, "least_lattice_thermal_conductivity_at_300_K_by_Cahill's_model_in_W/(m_K)": 0.82, "lattice_thermal_conductivity_at_300_K_by_Slack's_formula_in_W/(m_K)": null}, "structure": {"cell": {"a": 5.039}, "sites": [["Eu", "4a", 0, 0, 0], ["O", "4b", 0.5, 0.5, 0.5]], "relaxed_in": "r²SCAN", "starting_structure": "a measured one from the Crystallography Open Database"}, "notes_on_the_results": {"notes": ["Sound, from the elastic constants by VASP's r²SCAN: in a polycrystal 4.72 km/s lengthwise and 2.74 in shear, from a bulk modulus of 107 GPa, a shear modulus of 65.5 GPa and a density of 8.72 g/cm³. Its acoustic impedance is 41.2 MRayl.", "The three waves' speeds in km/s are 5.01, 2.52 and 2.52 along a. Over all directions they range from 2.52 to 5.01.", "Debye temperature: 358 K, from a mean speed of 3.03 km/s, which is over the single crystal's directions and weights the slowest waves most.", "Cahill's model gives 0.82 W/(m K) at 300 K for the conductivity that its lattice would have as a glass, which is roughly the least that it could have.", "In r²SCAN it is a metal, whose electrons carry and scatter heat, so Slack's estimate is left out."]}, "run_times": {"this_calculation": ["The learned potential PET-OMat, finite-difference Hessian to precondition DFT's relaxation, 3 runs (2 atoms): 1 s each on 4 vCPUs (AMD EPYC), summing to 3 s.", "VASP, r²SCAN relaxation in a fixed cell for the elastic constants, 2 runs (2 atoms, 23×23×23 k-mesh, spin-polarised, 1 step): 8.9 to 10 min each on 32 vCPUs.", "VASP, r²SCAN relaxation in a fixed cell for the elastic constants (2 atoms, 23×23×23 k-mesh, spin-polarised, 1 step): 1.8 min on 16 vCPUs (AMD EPYC).", "Together these used 11 vCPU-hours."]}}